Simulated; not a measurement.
{"what": "The least recoil energy that knocks HfCl off a surface, as in sputtering and in the ion step of plasma atomic layer etching", "surface": "amorphous HfO₂ with 6.7 OH per nm², then modified (OH replaced by Cl: 6 in the cell, or 5.0 per nm²)", "kick": "It's given to the group HfCl, led by its Hf, with ligands that it shared with its neighbours, along the outward normal. All its atoms get the same velocity, whereas a real collision usually hits one. Of a recoil of the Hf alone, only 83% would be the motion of the group as a whole, so its threshold could be quite different.", "series": "Other records change the material, its ending, the modifier, its coverage, the kicked atoms or the angle.", "method": "Born–Oppenheimer molecular dynamics in plane-wave PAW DFT, with r²SCAN in VASP, a cutoff of 400 eV and no dipole correction. It has Γ alone, Gaussian smearing of 0.08 eV, whose free energy it follows, and the PAW files Cl, H, Hf_pv and O.", "search": "The kicked atoms are given one common velocity, and the rest start still, at 0 K. Velocity Verlet moves them on VASP's forces, with no thermostat and a time step that keeps each move under about 0.1 Å. As bonds stretch, the electrons are solved again from spin-polarised starts, and a lower state is taken. A trial near the threshold then goes back to about where that state became the lower. The energy that it still gains is added to the outward motion of the kicked atoms and their ligands. A trial ends once the leading atom has turned back, or has come clear, with whatever it carries, by 2.5 Å more than the covalent radii's sum and at least 4 Å, or by 0.8 Å less once it's over the whole slab and pulled by under 0.2 eV/Å. One that does neither in 1.6 ps or 700 steps, or that nears the slab's next image, counts as not leaving. One that is clear counts as leaving if it has energy to spare. That is its kinetic energy along the normal, less the binding that remains and the numerical drift of the total energy, of which a hot molecule, or one with atoms that weren't kicked, is charged only its rise's share. The binding comes from the slab and the fragment calculated apart, each neutral and as it stands. Kicks are tried until one that takes it off and one that doesn't lie within 6%. That assumes that a stronger kick never does less, which can fail where the atom runs into others or can take them with it. Where that seemed likely, a weaker kick was tried too.", "limits": "This is one site and one direction, and counts only the first flight. What leaves is taken to be neutral, and the electrons stay in their lowest state that was found. Their total spin is free to change, which a real flight may be too quick for, and would then cost more. There are no vibrations, which would spread the threshold, and no spin–orbit coupling, which would lower it for a heavy open-shell atom. It isn't the ion energy at which sputtering begins, since an ion passes on only part of its energy, and that has to be turned outwards.", "check_against_measurements": "Three thresholds in r²SCAN were checked against electron-beam damage. A threshold's largest part is the energy to free an atom, which was checked by 24 elements' cohesive energies, without zero-point or spin–orbit terms. In r²SCAN those are a mean of 0.36 eV (6%) off, and the differences between elements 0.51 eV (25%), of which 94% have the right sign. The three thresholds meet the marks that were set beforehand, and those differences miss theirs, of 20%. Neither check has a surface of this sort, so it's unchecked.", "slab": "Hf₂₈Cl₆H₈O₅₇, over 119 Å². The slab was cut from a glass that the learned potential PET-MAD-S 1.6 quenched from the melt, and that r²SCAN+rVV10 relaxed to zero stress. Its lower part is held, and carries three split water molecules. That potential placed the water, and annealed the slab, and r²SCAN+rVV10 then chose among several forms. Of the surface before its modification: This is one patch of 1.2 nm² of one glass, whose sites differ from each other and from other patches'. The modified layer is the lowest, in r²SCAN+rVV10 in our DFT code, of those that learned potentials proposed after 7,172 trial structures. A plasma leaves a layer that is less ordered, and often thicker. Its lattice is r²SCAN+rVV10's, from our DFT code. Its free atoms were relaxed in r²SCAN in VASP, to a largest force of 0.04 eV/Å.", "threshold_in_r²SCAN": {"eV": 12.7, "between_eV": [12.32, 13.0], "found": "as the middle of those two kicks, to within 2.7%", "the_Hf_leaves_just_above_it_as": "HfCl₃(OH)"}, "the_kicked_atoms": {"about": "In r²SCAN, before the kick. Bonds are judged by distance, up to 1.25 times the covalent radii's sum, but none is counted between a compound's cations, and only one for an H on a non-metal. Bader's charges scatter by about 0.1 e between like atoms.", "kicked_mass_Da": 213.9, "depth_of_the_Hf_under_the_highest_atom_Å": 3.54, "bonds_to_the_rest_Å": {"Hf–O": [1.98, 1.98, 2.04, 2.15], "Hf–Cl": [2.71, 2.85], "Cl–Hf": [2.58]}, "bonds_within_the_group_Å": {"Hf–Cl": [2.7]}, "in_the_way": "Going straight, a kicked Hf would pass 2.41 Å from Cl 92. They're 2.85 Å apart at rest, and their covalent radii sum to 2.77. That atom is carried off too.", "Bader_charges_e": {"the_kicked_Hf": 2.57, "the_whole_group": 1.89, "mean_of_the_atoms_that_hold_it": {"Cl": -0.68, "Hf": 2.61, "O": -1.29}}, "the_slab's_gap_on_these_k_points_eV": 4.4}, "frozen_removal_energy": {"about": "The energy to take the kicked atoms far away with every atom frozen, theirs and the slab's, as single points on the r²SCAN structure. The slab and the free atoms are each neutral, and each the lowest that a few starting spins led to. The other methods start from r²SCAN's electronic states, and only rVV10 has long-range dispersion. Nothing relaxes, so it's more than a desorption energy.", "eV": {"r²SCAN": 20.57, "r²SCAN+rVV10": 21.04, "PBEsol": 20.43, "RPBE": 17.79, "HSE06": 20.71}, "the_methods": "agree that it costs energy", "spread_eV": 3.25, "spread_%_of_r²SCAN's": 15.8, "moments_in_r²SCAN_μB": {"free HfCl": 1, "the slab that is left": 3.0}}, "trials_in_r²SCAN": [{"kick_eV": 12.32, "outcome": "the Hf turned back", "after_fs": 598, "steps_calculated": 423, "highest_rise_of_the_group's_centre_Å": 3.73, "drift_of_the_total_energy_%_of_the_kick": 9.8}, {"kick_eV": 13.0, "outcome": "HfCl₃(OH) leaves", "after_fs": 780, "steps_calculated": 520, "highest_rise_of_the_group's_centre_Å": 5.82, "binding_that_remains_eV": 0.01, "spare_eV": 0.27, "drift_of_the_total_energy_%_of_the_kick": 10.0}, {"kick_eV": 13.71, "outcome": "HfCl₃(OH) leaves", "after_fs": 608, "steps_calculated": 407, "highest_rise_of_the_group's_centre_Å": 6.14, "binding_that_remains_eV": 0.08, "spare_eV": 0.72, "drift_of_the_total_energy_%_of_the_kick": 7.5}, {"kick_eV": 16.85, "outcome": "HfCl₃(OH) leaves", "after_fs": 384, "steps_calculated": 261, "highest_rise_of_the_group's_centre_Å": 5.85, "kinetic_energy_along_the_normal_eV": 2.19, "binding_that_remains_eV": 0.14, "spare_eV": 1.89, "drift_of_the_total_energy_%_of_the_kick": 3.7}, {"kick_eV": 20.83, "outcome": "HfCl₃(OH) leaves", "after_fs": 339, "steps_calculated": 241, "highest_rise_of_the_group's_centre_Å": 6.73, "kinetic_energy_along_the_normal_eV": 3.8, "binding_that_remains_eV": 0.14, "spare_eV": 3.47, "drift_of_the_total_energy_%_of_the_kick": 2.9}, {"kick_eV": 29.14, "outcome": "HfCl₃(OH) leaves", "after_fs": 235, "steps_calculated": 184, "highest_rise_of_the_group's_centre_Å": 6.99, "kinetic_energy_along_the_normal_eV": 9.48, "binding_that_remains_eV": 0.17, "spare_eV": 9.1, "drift_of_the_total_energy_%_of_the_kick": 1.7}], "the_slowest_flight_that_left": {"about": "In r²SCAN, after the kick of 13.0 eV. The rise, the kinetic energy and the pull are along the normal, for the centre of mass of the kicked atoms with any ligands that hung on them, less any that have broken away. Their moment is that within the PAW spheres, which hold only part of it.", "columns": ["fs", "rise_Å", "kinetic_energy_eV", "the_cell's_potential_energy_eV", "pull_back_eV_per_Å", "moment_μB"], "rows": [[16.3, 0.54, 10.47, 2.21, 7.29, 0.0], [34.3, 1.04, 6.75, 5.18, 7.1, 0.0], [56.8, 1.52, 3.85, 7.26, 4.71, 0.0], [86.8, 2.0, 2.22, 8.68, 2.31, 0.0], [127.3, 2.51, 1.49, 9.23, 0.02, 0.0], [172.3, 3.01, 1.18, 9.04, 0.27, 0.0], [227.8, 3.51, 0.73, 9.74, 0.85, 0.0], [332.8, 4.0, 0.07, 9.15, 1.33, 0.0], [484.3, 4.51, 0.34, 10.34, -0.43, 0.0], [599.8, 5.0, 0.12, 9.6, 1.44, 0.0], [722.8, 5.5, 0.37, 9.89, -3.04, 0.0]], "hardest_pull_eV_per_Å": 7.62, "at_a_rise_of_Å": 0.72, "as_HfCl₃(OH)_comes_clear": {"angle_from_the_normal_deg": 11, "kinetic_energy_of_its_sideways_motion_eV": 0.02, "kinetic_energy_of_its_rotation_and_vibration_eV": 1.13, "kinetic_energy_of_the_slab_eV": 2.85, "largest_move_of_an_atom_of_the_slab_Å": 2.99}}, "tests_of_the_method": {"The frozen removal energy in r²SCAN on a shifted 2×2 mesh": {"eV": 20.62, "difference_eV": 0.05, "difference_%": 0.3}}, "structure": {"about": "In Å, with atoms counted from 0.", "cell": [[11.045, 0.0, 0.0], [-0.301, 10.819, 0.0], [0.0, 0.0, 27.5]], "symbols": ["O", "O", "O", "Hf", "Hf", "O", "O", "O", "Hf", "O", "Hf", "Hf", "O", "O", "O", "O", "O", "Hf", "O", "Hf", "Hf", "O", "O", "O", "O", "O", "O", "Hf", "O", "O", "Hf", "O", "Hf", "Hf", "O", "Hf", "O", "O", "O", "Hf", "O", "H", "H", "O", "H", "H", "O", "H", "H", "O", "Hf", "O", "O", "O", "O", "O", "Hf", "Hf", "O", "O", "Hf", "O", "O", "Hf", "O", "O", "O", "O", "Hf", "O", "Hf", "O", "Hf", "O", "O", "O", "O", "Hf", "Hf", "Hf", "Hf", "O", "O", "O", "Hf", "O", "O", "Hf", "O", "Cl", "Cl", "O", "Cl", "Cl", "Cl", "O", "H", "Cl", "H"], "positions": [[4.261, 1.958, 4.916], [9.528, 8.735, 4.066], [10.165, 4.413, 4.75], [1.026, 4.792, 4.981], [-0.088, 9.996, 4.558], [4.146, 7.474, 2.655], [6.901, 8.256, 4.61], [1.971, 3.436, 3.627], [3.057, 7.979, 4.209], [5.046, 4.194, 6.951], [2.333, 1.742, 4.914], [5.618, 2.347, 6.356], [9.872, 0.572, 5.287], [7.57, 2.533, 5.751], [1.544, 9.102, 3.87], [0.983, 5.385, 6.872], [2.018, 6.307, 4.3], [8.725, 8.243, 5.782], [9.403, 6.454, 6.39], [8.717, 4.309, 6.109], [5.617, 9.168, 6.042], [10.53, 9.066, 6.431], [4.279, 2.08, 8.061], [5.564, 0.263, 6.567], [1.72, 0.124, 5.932], [3.958, 7.954, 6.117], [6.887, 7.56, 6.973], [8.797, 1.012, 6.78], [7.66, 9.826, 6.836], [9.74, 2.813, 7.216], [-0.152, 6.857, 7.828], [7.726, 4.499, 7.956], [0.732, 10.249, 7.7], [0.517, 3.438, 7.92], [1.548, 3.061, 6.13], [6.206, 5.764, 7.69], [1.466, 8.172, 7.661], [6.846, 1.814, 8.203], [5.192, 9.052, 8.168], [3.387, 7.977, 8.179], [6.962, 5.309, 5.578], [6.879, 6.044, 4.958], [6.892, 8.544, 3.691], [1.034, 0.885, 3.479], [0.503, 1.544, 3.021], [2.618, 3.776, 3.006], [4.565, 9.685, 4.312], [4.377, 10.627, 4.22], [3.936, 6.808, 2.0], [4.161, 6.147, 8.35], [4.05, 3.949, 8.801], [9.374, 8.085, 8.776], [10.029, 0.167, 8.195], [10.317, 5.06, 8.63], [5.787, 4.366, 9.59], [2.788, 10.185, 8.566], [5.259, 0.34, 8.672], [7.332, 8.717, 8.775], [1.01, 1.507, 8.349], [3.809, 2.838, 10.679], [7.42, 3.191, 9.57], [-0.046, 3.134, 10.197], [0.401, 6.887, 9.972], [4.607, 5.173, 13.119], [6.73, 6.868, 9.405], [0.434, 9.86, 9.725], [4.387, 0.231, 10.538], [6.708, 10.445, 9.621], [10.752, 1.051, 9.944], [8.305, 4.705, 10.757], [10.298, 5.124, 10.61], [8.834, 1.76, 10.079], [2.273, 10.136, 10.624], [2.069, 4.092, 9.201], [6.437, 1.893, 10.933], [7.912, 8.572, 10.876], [2.927, 8.131, 10.264], [10.028, 8.546, 10.689], [7.48, 6.549, 11.215], [7.943, 0.398, 11.288], [4.757, 1.657, 11.946], [1.552, 1.21, 11.011], [9.549, 10.482, 11.243], [0.883, 4.987, 11.776], [1.87, 3.255, 11.083], [9.493, 6.773, 11.628], [3.439, 5.378, 11.466], [2.0, 6.728, 11.406], [6.12, 6.208, 12.55], [8.719, 2.029, 13.079], [3.171, -0.208, 13.094], [5.596, 3.363, 12.958], [2.787, 3.044, 13.475], [4.834, 5.226, 15.482], [2.81, 7.084, 13.714], [11.89, 8.591, 11.948], [11.905, 8.873, 12.875], [6.326, -0.254, 13.065], [6.568, 3.294, 13.05]], "held_atoms": [0, 1, 2, 3, 4, 5, 6, 7, 8, 9, 10, 11, 12, 13, 14, 15, 16, 17, 18, 19, 20, 21, 22, 23, 24, 25, 26, 27, 28, 29, 30, 31, 32, 33, 34, 35, 36, 37, 38, 39, 40, 41, 42, 43, 44, 45, 46, 47, 48], "kicked_atoms": [80, 90], "direction_of_the_kick": [0, 0, 1], "moves_of_over_0.2_Å_by_the_end_of_the_trial_at_13.0_eV": {"O 59": [-0.09, 0.45, 0.12], "O 62": [-0.17, 0.14, 0.06], "Hf 63": [-0.16, 2.32, 0.6], "O 67": [-0.11, -0.08, 0.17], "O 71": [-0.05, 0.07, 0.27], "Hf 72": [0.09, 0.17, -0.18], "O 75": [-0.08, -0.18, 0.07], "Hf 77": [-0.17, -0.08, 0.08], "Hf 78": [-0.17, -0.05, 0.17], "Hf 79": [-0.33, 0.25, 0.17], "Hf 80": [-0.38, 0.76, 6.18], "O 81": [-0.11, -0.03, 0.23], "O 82": [-0.24, -0.06, 0.0], "O 83": [0.2, -0.02, -0.04], "O 86": [-0.16, 1.33, 1.08], "Hf 87": [-0.19, 0.19, -0.04], "O 88": [-0.1, 0.63, 0.28], "Cl 89": [-0.61, -1.21, 0.69], "Cl 90": [3.49, 2.79, 4.04], "O 91": [-2.44, -0.31, 3.83], "Cl 92": [1.57, 1.33, 6.07], "Cl 93": [-1.15, 1.0, -0.03], "Cl 94": [1.05, 2.79, -0.19], "O 95": [-0.13, -0.17, 0.23], "H 96": [-0.36, -0.44, 0.25], "Cl 97": [-3.01, 0.82, 5.81], "H 98": [-4.22, 0.28, 3.59]}}, "run_times": ["r²SCAN relaxation in VASP (99 atoms): 636 s on 16 vCPUs (Intel Xeon).", "single point in VASP (r²SCAN), 9 runs (93 to 99 atoms): 111 to 2,100 s each on 16 vCPUs (AMD EPYC).", "single points of a free atom or molecule in VASP, in several spin states (r²SCAN), 6 runs (2 to 6 atoms): 170 to 359 s each on 16 vCPUs (AMD EPYC).", "a leg of a r²SCAN trajectory in VASP, 38 runs (99 atoms): 697 to 5,495 s each on 16 vCPUs (AMD EPYC, Intel Xeon).", "single points in VASP (r²SCAN, r²SCAN+rVV10, PBEsol, RPBE), 2 runs (97 to 99 atoms): 405 to 1,878 s each on 16 vCPUs (AMD EPYC).", "single points of a free atom or molecule in VASP, in several spin states (r²SCAN, r²SCAN+rVV10, PBEsol, RPBE) (2 atoms): 469 s on 16 vCPUs (AMD EPYC).", "r²SCAN single point in VASP, with Bader's charges by critic2 (99 atoms): 228 s on 16 vCPUs (AMD EPYC).", "single points in VASP (r²SCAN, HSE06), 2 runs (97 to 99 atoms): 731 to 2,138 s each on 16 vCPUs (AMD EPYC, Intel Xeon).", "single points of a free atom or molecule in VASP, in several spin states (r²SCAN, HSE06) (2 atoms): 340 s on 16 vCPUs (AMD EPYC)."]}